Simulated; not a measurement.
{"formula": "Ag2BiGeSe4", "space_group": "Pmn2_1", "property": "Bader charges", "method": {"name": "r²SCAN+rVV10, with Bader's analysis of the density", "program": "our DFT code", "known_error": "In our tests on over 100 crystals, our DFT code's and VASP's mean charges of an element differed by 0.01 e in the median, and by about 0.3 e at most, in perchlorates, where our DFT code's match a calculation with all the electrons."}, "notes": ["A Bader charge is not an oxidation state: in a salt it's usually smaller, and in an alloy it also counts how the atoms share the space.", "Our own script averages the atoms' charges, and gives any maximum of the density on a bond between two like atoms of a non-metal or metalloid to those atoms.", "Electrons between the atoms, as in an electride, count as an atom's unless the density has a maximum there.", "The values leave out spin–orbit coupling."], "caution": "The crystal's structure or ground state is in some doubt; see the notes after the results.", "structure": {"cell": {"a": 9.529, "b": 6.471, "c": 6.599}, "sites": [["Ag", "4b", 0.2408, 0.1015, 0], ["Bi", "2a", 0, 0.6732, -0.0491], ["Ge", "2a", 0, 0.3809, 0.4549], ["Se", "2a", 0, 0.2743, 0.1029], ["Se", "2a", 0, 0.7491, 0.4614], ["Se", "4b", 0.2157, 0.2779, 0.6131]], "relaxed_in": "r²SCAN+rVV10", "starting_structure": "a calculated one from the Alexandria database"}, "values": {"mean_charges_e": {"Ag": 0.32, "Bi": 0.84, "Ge": 0.92, "Se": -0.6}, "mean_basin_volumes_Å3": {"Ag": 22.1, "Bi": 29.2, "Ge": 16.1, "Se": 28.5}}, "ground_state": {"method": "r²SCAN+rVV10", "program": "our DFT code", "energy_above_hull_meV_per_atom": 123, "magnetic_order": "none"}, "notes_on_the_results": {"notes": ["The remaining notes are on the crystal's structure and ground state.", "The crystal's relaxation moved far from the starting structure.", "Started from a learned potential's guess instead, DFT relaxes the crystal into another form, with space group Pmn2_1 and 25.42 Å³ per atom, which is 17 meV per atom lower, and which the energy above the hull doesn't count."]}, "run_times": {"this_property": ["Our DFT code, r²SCAN+rVV10 single point with Bader charges (16 atoms, 216 k-points): 30 s on 16 vCPUs (AMD EPYC)."]}}